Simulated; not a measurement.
{"formula": "Ba2CaPd3O6", "space_group": "Fmmm", "property": "dielectric response", "method": {"name": "r²SCAN perturbation theory, at 0 K", "program": "dft", "known_error": "In our tests against measurements, in r²SCAN, electronic permittivities over 5, in transition metals' compounds, were typically 16% too high (12 crystals)."}, "notes": ["The indices and the reflectance, at normal incidence, hold well below the gap and above the vibrations, and the polarisability is by Clausius and Mossotti's relation. A single permittivity is a mean over directions, and the single index and the reflectance follow from the mean electronic permittivity. The principal indices are listed lowest first, and the birefringence is their spread.", "Tensors have x along a and y in the plane of a and b, and a Born tensor is that of the atom at its site's listed position, with a row for each direction of the field. An element's sites are numbered in the structure's order.", "The listed frequencies are harmonic, at Γ and transverse, with each degenerate set given once. Stability away from Γ wasn't calculated.", "The remaining notes are on the crystal's structure and ground state.", "In our tests on compounds of Rh, Ir, Pd, Pt or Au with oxygen or a halogen, the gap in r²SCAN was typically 30 to 50% narrower than HSE06's, which may itself be too wide."], "caution": "Some of these results are doubtful; see the notes after them.", "values": {"static_permittivity": null, "electronic_permittivity": 5.24, "ionic_permittivity": null, "refractive_index": 2.29, "principal_refractive_indices": [2.128, 2.35, 2.38], "birefringence": 0.253, "reflectance_below_the_gap": 0.154, "electronic_polarisability_Å3_per_formula_unit": 26.4, "static_permittivity_tensor": null, "electronic_permittivity_tensor": [[5.67, 0, 0], [0, 4.53, 0], [0, 0, 5.52]], "born_charges_e": [{"site": "Ba1", "mean": 3.21, "tensor": [[2.46, 0, 0], [0, 3.82, 0], [0, 0, 3.36]]}, {"site": "Ba2", "mean": 2.99, "tensor": [[3.02, 0, 0], [0, 3.52, 0], [0, 0, 2.42]]}, {"site": "Ca", "mean": 2.43, "tensor": [[3.05, 0, 0], [0, 1.12, 0], [0, 0, 3.13]]}, {"site": "Pd1", "mean": 1.01, "tensor": [[-0.41, 0, 0], [0, 1.11, 0], [0, 0, 2.34]]}, {"site": "Pd2", "mean": 1.03, "tensor": [[1.89, 0, -1.29], [0, 1.14, 0], [-1.34, 0, 0.08]]}, {"site": "O1", "mean": -1.97, "tensor": [[-2.41, 0, 0], [0, -2.0, -0.4], [0, -0.69, -1.49]]}, {"site": "O2", "mean": -1.95, "tensor": [[-1.77, 0.66, 0.38], [0.35, -1.96, 0.3], [0.37, 0.32, -2.11]]}], "infrared_active_frequencies_cm-1": [21, 56, 84, 90, 121, 125, 138, 147, 197, 198, 208, 229, 242, 247, 266, 292, 341, 358, 384, 436, 460, 464, 475, 487, 512, 517, 529, 532], "permittivity_that_each_adds": null, "other_optical_frequencies_cm-1": [43, 59, 71, 80, 89, 90, 92, 96, 107, 118, 127, 154, 178, 186, 186, 210, 213, 253, 263, 265, 273, 287, 300, 331, 350, 387, 414, 418, 437, 449, 453, 457, 466, 489, 498, 500, 503, 504, 507, 520, 576], "highest_polar_longitudinal_frequency_cm-1": 591}, "structure": {"cell": {"a": 8.768, "b": 11.472, "c": 15.015}, "sites": [["Ba", "8f", 0.25, 0.25, 0.25], ["Ba", "8h", 0, 0.2319, 0], ["Ca", "8i", 0, 0, 0.3291], ["Pd", "8g", 0.3257, 0, 0], ["Pd", "16n", 0.1584, 0, 0.1516], ["O", "16m", 0, 0.1175, 0.1947], ["O", "32p", 0.1875, 0.1171, 0.3986]], "relaxed_in": "r²SCAN", "starting_structure": "a measured one from the Crystallography Open Database"}, "ground_state": {"method": "r²SCAN", "program": "dft", "energy_above_hull_meV_per_atom": 0, "magnetic_order": "none"}, "notes_on_the_results": {"notes": ["The static permittivity is too unsure to count as a result. It rests on a polar vibration so soft, at 21 cm⁻¹, that a small error in the forces would change it by more than a fifth. As calculated, the static permittivity would be 66.6 along a, 12.2 along b and 19.2 along c, with a mean of 32.7. The polar vibrations' mean frequency, weighted by what each adds and taken over inverse squares, is only roughly 25 cm⁻¹.", "The lowest optical vibration's kinetic energy is 82% Ba and 11% Pd, and the highest one's 99% O.", "The structure's symmetry forbids piezoelectricity."]}, "run_times": {"this_property": ["r²SCAN DFPT Γ-point phonons, permittivity and Born charges with their ground state (24 atoms, 45 k-points, further k-points of its own for the field's response): 1.9 min on 16 vCPUs (AMD EPYC).", "r²SCAN DFPT Γ-point phonons with their ground state (24 atoms, 189 k-points): 3.7 min on 16 vCPUs (AMD EPYC).", "Together these used 90 vCPU-minutes."]}}